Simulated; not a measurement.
{"formula": "ZnGaPS", "space_group": "R3m", "property": "Raman spectrum", "method": {"name": "harmonic modes at Γ, from force constants, Born charges and Raman tensors by perturbation theory in r²SCAN, with Placzek's formula for a powder's areas at 532 nm and 300 K, off resonance", "program": "The DFT code, with our own scripts for the modes, their symmetries and their areas", "known_error": "In our tests on 40 insulators, half of 110 measured Raman lines were met within 1.4%, and nine in ten within 7%; the line of largest area was the one that is measured strongest in 8 of 10 crystals (whose spectra we took from memory), and no efficiency was set against a measured one."}, "notes": ["Strongest means of largest area. Widths aren't calculated, and a narrow line may stand taller.", "Only a few kinds of bond are examined in naming a mode's motion, so it may also stretch others.", "The remaining notes are on the crystal's structure and ground state.", "The gap in r²SCAN is typically 20 to 30% too narrow, by our tests."], "caution": "Some of these results are doubtful; see the notes after them.", "structure": {"cell": {"a": 3.834, "c": 18.836}, "sites": [["Zn", "3a", 0, 0, 0], ["Ga", "3a", 0, 0, 0.4972], ["P", "3a", 0, 0, 0.1242], ["S", "3a", 0, 0, 0.6218]], "relaxed_in": "r²SCAN", "starting_structure": "a calculated one from the Materials Project"}, "values": {"lines_allowed_by_symmetry": 6, "strongest_line_cm-1": 361, "strongest_line_percent_of_area": 33, "strongest_line_efficiency_1e-9_per_cm_per_sr": 170, "total_efficiency_1e-9_per_cm_per_sr": 510, "lines": [{"frequency_cm-1": 78, "symmetry": "E", "area_percent_of_strongest": 16, "kinetic_energy_and_motion": "Zn 41%, Ga 36%"}, {"frequency_cm-1": 213, "symmetry": "A1", "area_percent_of_strongest": 47, "kinetic_energy_and_motion": "Zn 57%, Ga 39%"}, {"frequency_cm-1": 258, "symmetry": "E", "area_percent_of_strongest": 50, "kinetic_energy_and_motion": "S 73%, Zn 26%"}, {"frequency_cm-1": 308, "symmetry": "A1", "area_percent_of_strongest": 10, "kinetic_energy_and_motion": "S 62%, Ga 25%"}, {"frequency_cm-1": 361, "symmetry": "A1", "area_percent_of_strongest": 100, "kinetic_energy_and_motion": "P 76%, S 18%; stretches Zn–P"}, {"frequency_cm-1": 375, "symmetry": "E", "area_percent_of_strongest": 80, "kinetic_energy_and_motion": "P 71%, Ga 29%; stretches Ga–P"}], "optical_modes_by_where_symmetry_allows_them": {"Raman and infrared": "3A1 + 3E"}, "mean_electronic_permittivity": 7.25}, "ground_state": {"method": "r²SCAN", "program": "dft", "energy_above_hull_meV_per_atom": 25, "magnetic_order": "none"}, "notes_on_the_results": {"notes": ["The line at 375 cm⁻¹ is 80% as strong as the strongest, so the calculation's error could make them change places.", "In the vibration at 361 cm⁻¹, with the largest move of an atom taken as 0.1 Å, the first-order changes of length include +0.03 Å for Ga–P (2.34 Å long), −0.12 Å for Zn–P (2.34 Å long) and +0.04 Å for Ga–S (2.35 Å long).", "With a least direct gap of only 2.36 eV in r²SCAN, the Raman strengths are rough, and in our test a gap of 1.2 eV gave ZnO the wrong strongest line. They grow fast as a gap narrows, so any error in the gap shows in them, and a laser of 2.33 eV that is near the real gap, or above it, gives other strengths, by resonance.", "Polar modes are given at their transverse frequencies, with only the Raman area that is scattered within about 15 cm⁻¹ of those. Their longitudinal and oblique waves scatter at other frequencies, up to 403 cm⁻¹, and are left out of the lines, the total and the shares.", "A separate calculation of its harmonic spectrum, by frozen waves, found no imaginary mode at its own wavevectors."]}, "run_times": {"this_property": ["r²SCAN DFPT Γ-point phonons, permittivity and Born charges with their ground state (4 atoms, 196 k-points, further k-points of its own for the field's response): 31 s on 4 vCPUs (AMD EPYC).", "r²SCAN DFPT Raman tensors and χ⁽²⁾ with their ground state (4 atoms, 6×6×6 k-mesh, 12×12×12 k-mesh for the density and further k-points of its own for the field's response): 69 s on 16 vCPUs (AMD EPYC).", "Together these used 20 vCPU-minutes."]}}